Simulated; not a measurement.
{"formula": "MgMnHfSe4", "space_group": "Imma", "property": "altermagnetism and spin splitting", "method": {"name": "r²SCAN", "program": "dft", "known_error": "Its classing of a given order agreed with a second analysis for all 137 antiferromagnets in our tests, so it is as sure as the calculated order and structure."}, "notes": ["The values leave out spin–orbit coupling.", "The remaining notes are on the crystal's structure and ground state.", "r²SCAN can choose the wrong magnetic order, or give one to a crystal that really has none."], "caution": "The crystal's structure or ground state is in some doubt; see the notes after the results.", "structure": {"cell": {"a": 7.786, "b": 7.83, "c": 11.307}, "sites": [["Mg", "4e", 0, 0.25, 0.641], ["Mn", "4c", 0.25, 0.25, 0.25], ["Hf", "4a", 0, 0, 0], ["Se", "8h", 0, 0.0191, 0.2349], ["Se", "8i", 0.2378, 0.25, 0.0025]], "relaxed_in": "r²SCAN", "starting_structure": "a calculated one from the Alexandria database"}, "values": {"is_altermagnet": false, "largest_spin_moment_within_a_sphere_μB": 4.39, "best_other_order_less_best_altermagnet_meV_per_magnetic_atom": -8.5}, "ground_state": {"method": "r²SCAN", "program": "dft", "energy_above_hull_meV_per_atom": 58, "magnetic_order": "antiferromagnetic"}, "notes_on_the_results": {"notes": ["In the calculated order, spins are opposed in all of the Mn–Mn pairs at 3.89 Å. The real crystal's pattern can be another.", "It isn't an altermagnet, since a translation takes one spin's atoms to the other's, which makes the two spins' bands the same at every k-point. Of the orders that were searched, the best altermagnet lies 8.5 meV per Mn higher. That compares the best order of each sort on the structure and k-points of the search's rougher runs, and so leaves out what each gains by relaxing.", "The remaining notes are on the crystal's structure and ground state.", "Without a U, the gap in r²SCAN of a compound with moments on an open d shell can be several times too narrow."]}}